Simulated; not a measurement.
{"formula": "HgMnTe2", "space_group": "R3m", "property": "phonon spectrum", "method": {"name": "harmonic phonons by finite displacements in r²SCAN+rVV10", "program": "The DFT code for the forces and phonopy 4.13 for the interpolation, with our own scripts for the force constants and sums", "known_error": "In our tests on crystals that r²SCAN makes magnetic metals, the highest optical frequency at Γ, without any longitudinal shift, was typically 4% from the measured one and at worst 19% (12 crystals), but it gave a stable ferromagnet (hcp Co) a large imaginary mode in two programs."}, "notes": ["The force constants are from frozen waves at 4 distinct wavevectors, on a superlattice that is at least 7 Å across. The softest waves were calculated again with more k-points.", "The electrons are smeared by 0.15 eV, which weakens any anomaly that comes from the Fermi surface.", "The sums over the modes are given whether or not the crystal survives to each temperature, and leave out anharmonicity, thermal expansion, the electrons' part and the spins' part.", "The k-points can move a metal's low modes far: in our tests a denser mesh raised one by half in one metal, and made a large imaginary one real in another.", "An instability that the Fermi surface causes between the calculated wavevectors could be missed, as could a weak one to a uniform strain.", "The Debye temperature is that of a Debye spectrum with the same mean frequency, and can lie far from the usual one, which rests on the sound waves.", "Wavevectors q are in the reciprocal axes of the conventional cell.", "The values leave out spin–orbit coupling.", "The remaining notes are on the crystal's structure and ground state.", "r²SCAN+rVV10 can give a metal moments that are too large, or that the real one lacks, and can choose the wrong order."], "caution": "Some of these results are doubtful; see the notes after them.", "values": {"has_imaginary_modes": false, "highest_frequency_cm-1": 230, "optical_frequencies_at_gamma_cm-1": [23, 23, 64, 81, 81, 108, 199, 199, 230], "frequencies_at_zone_boundary_cm-1": {"q = (0, 0, 3/2)": [12, 12, 22, 22, 30, 48, 86, 86, 114, 198, 198, 226], "q = (0, 1/2, 1)": [21, 28, 43, 67, 67, 85, 87, 95, 111, 192, 200, 224], "q = (1/2, 0, 1/2)": [23, 23, 45, 66, 70, 83, 89, 94, 105, 191, 201, 222]}, "dispersion_cm-1": {"(ζ, 0, 0)": {"ζ = 0": [0, 0, 0, 23, 23, 64, 81, 81, 108, 199, 199, 230], "ζ = 3/8*": [22, 24, 43, 57, 57, 74, 89, 103, 106, 192, 203, 220], "ζ = 3/4*": [17, 21, 37, 38, 47, 61, 92, 103, 108, 195, 206, 218], "ζ = 9/8*": [14, 17, 25, 27, 33, 55, 87, 92, 111, 197, 201, 224], "ζ = 3/2": [21, 28, 43, 67, 67, 85, 87, 95, 111, 192, 200, 224]}, "(ζ, ζ, 0)": {"ζ = 0": [0, 0, 0, 23, 23, 64, 81, 81, 108, 199, 199, 230], "ζ = 1/6*": [22, 23, 30, 50, 52, 60, 94, 103, 105, 195, 208, 216], "ζ = 1/4*": [24, 26, 44, 55, 73, 80, 94, 100, 103, 196, 207, 211], "ζ = 1/3*": [25, 28, 46, 72, 73, 77, 96, 99, 105, 202, 206, 207], "ζ = 1/2": [21, 28, 43, 67, 67, 85, 87, 95, 111, 192, 200, 224]}, "(0, 0, ζ)": {"ζ = 0": [0, 0, 0, 23, 23, 64, 81, 81, 108, 199, 199, 230], "ζ = 3/8*": [4, 4, 10, 23, 23, 62, 82, 82, 109, 199, 199, 230], "ζ = 3/4*": [8, 8, 19, 23, 23, 57, 83, 83, 111, 198, 198, 228], "ζ = 9/8*": [11, 11, 22, 22, 26, 51, 85, 85, 113, 198, 198, 227], "ζ = 3/2": [12, 12, 22, 22, 30, 48, 86, 86, 114, 198, 198, 226]}}, "density_of_states": {"bin_width_cm-1": 20, "percent_of_modes": [4, 19, 14, 11, 15, 12, 0, 0, 0, 8, 14, 3]}, "mean_frequency_cm-1": 98, "mean_frequency_by_element_cm-1": {"Hg": 32, "Mn": 182, "Te": 89}, "debye_temperature_of_the_mean_frequency_K": 188, "widest_gap_cm-1": 77, "branch_groups": [{"branches": 9, "range_cm-1": [0, 114], "kinetic_energy_percent": {"Te": 61, "Hg": 33}}, {"branches": 3, "range_cm-1": [191, 230], "kinetic_energy_percent": {"Mn": 84, "Te": 16}}], "zero_point_energy_meV_per_atom": 18.2, "vibrational_free_energy_meV_per_atom": {"50 K": 15, "100 K": 5, "200 K": -31, "298 K": -78, "600 K": -268, "1000 K": -579}, "vibrational_entropy_J_per_K_mol_atoms": {"50 K": 13.7, "100 K": 26.0, "200 K": 41.4, "298 K": 51.0, "600 K": 68.1, "1000 K": 80.8}, "isochoric_heat_capacity_J_per_K_mol_atoms": {"50 K": 14.6, "100 K": 20.4, "200 K": 23.5, "298 K": 24.3, "600 K": 24.8, "1000 K": 24.9}, "isochoric_specific_heat_at_298_K_J_per_g_K": 0.19, "mean_on_site_force_constant_N_per_m": {"Hg": 15, "Mn": 117, "Te": 74}, "rms_displacement_along_one_axis_at_298_K_Å": null, "rms_displacement_along_one_axis_at_0_K_Å": null, "rms_displacement_by_axis_at_298_K_Å": null}, "structure": {"cell": {"a": 3.9, "c": 24.53}, "sites": [["Hg", "3a", 0, 0, 0], ["Mn", "3a", 0, 0, 0.1683], ["Te", "3a", 0, 0, 0.5636], ["Te", "3a", 0, 0, 0.7722]], "relaxed_in": "r²SCAN+rVV10", "starting_structure": "a calculated one from the Alexandria database"}, "ground_state": {"method": "r²SCAN+rVV10", "program": "dft", "energy_above_hull_meV_per_atom": 103, "magnetic_order": "ferromagnetic"}, "notes_on_the_results": {"notes": ["No mode is imaginary at the wavevectors that were calculated. Between them the interpolation dips to 5i cm⁻¹ in a few modes, which is probably its own error. Calculated directly at q = (1/8, 0, 1/8), where it gave 4i, the lowest mode is 11 cm⁻¹.", "The zone's boundary is listed only where a wave doubles the cell. The softest mode there has 63% of its kinetic energy on Te, 24% on Hg and 13% on Mn, and moves the atoms mostly perpendicular to c.", "The displacements are unsettled and may be far off, and the sums at 50 to 200 K are less sure than the rest, since they rest on the longest waves, which the interpolation makes too soft.", "The forces are those of its calculated ferromagnetic order at 0 K.", "The dispersion's lines are in the reciprocal axes of the conventional cell, and run from Γ up to the wave that doubles the primitive cell. A point with * is interpolated, which is least sure for the lowest branches, and can make a real mode imaginary. On a superlattice under 10 Å across, a low mode with * can be off by half or more, as one was in our test of HfVGe. Here the interpolation may well make the lowest modes too soft.", "The remaining notes are on the crystal's structure and ground state.", "The crystal's relaxation moved far from the starting structure.", "The crystal's strongest bonds, judged by their lengths, formed layers before its relaxation, and now form a three-dimensional network.", "Another structure of this formula, one built by analogy with a form of CdMnTe₂, in space group R3m too but with its atoms arranged differently, lies 80 meV per atom below the crystal."]}, "run_times": {"this_property": ["r²SCAN+rVV10 single point, 43 runs (spin-polarised): from 20 s (4 atoms, 1,936 k-points) to 15 min (32 atoms, 225 k-points) on 16 vCPUs (Intel Xeon), summing to 3.0 h.", "phonopy, phonon spectrum and thermal properties from given force constants (4 atoms): 1 s on 4 vCPUs (Intel Xeon).", "phonopy, phonon density of states from given force constants (4 atoms): 2 s on 4 vCPUs (AMD EPYC).", "phonopy, phonon dispersion from given force constants (4 atoms): 1 s on 4 vCPUs (AMD EPYC).", "Together these used 48 vCPU-hours."]}}